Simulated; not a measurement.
{"material": "amorphous SiO₂/largely crystalline HfO₂ with an oxide layer of 75% Ta and 25% Cs", "family": "dipole layers between amorphous silica and largely crystalline hafnia", "design": {"dopant": "Ta", "codopant": "Cs", "share": 25}, "added_cations_1e14_per_cm2": {"Cs": 1.81, "Ta": 5.44}, "method": "Learned potentials made this structure. NEP89 quenched the two films, and PET-MAD relaxed them, and then, with every mass set to 25 u, melted the middle of the stack at 5000 K, held it at 3200 K for 4.5 ps, cooled it to 1400 K in 9 ps and then to 100 K, and relaxed it. r²SCAN at 500 eV (PAW, Γ point, dipole correction) then relaxed it for up to 12 steps, towards 0.12 eV/Å. Atoms tagged 0 stayed where the potentials put them, and those tagged 2 moved as one body. The undoped stacks' and crystalline oxides' values were calculated beforehand in the DFT code, with the same PAW files. A threshold shift is the vacuum step of a blank, which is the same stack with a layer of HfO₂, less this stack's.", "check_against_measurements": "This method missed its check: for six elements, differences between mean shifts were 0.32 V off, where 0.25 was allowed and predicting no change gives 0.44. That supports a large change's direction, and not its size. The other quantities are unchecked. No measured shift was compared for Cs.", "limits": "There is no silicon channel, gate metal or fixed charge, and the layer was put at the interface by hand. The potentials have no explicit long-range electrostatics. PET-MAD's energies favour large dipoles more than r²SCAN's do, so it probably exaggerates differences between layers. The slab's free faces can set its gap. The melt's height is fixed by an assumed volume for each oxide, which the added thickness mostly repeats.", "note": "This is one small glass. Its step scatters from glass to glass by 0.6 to 1.2 V, depending on the layer, so only the mean of many is a prediction. A state's shares are as the DFT code divides it among the atoms, and another division would give other shares.", "zero_of_the_shifts": "The blank only adds HfO₂ to HfO₂, which should shift nothing, yet its vacuum step lies 0.26 ± 0.05 V from that of the stack with no layer, for an unknown cause. So the zero of these shifts is unsure by about that much, and those from the blank were mostly more negative than the measured ones.", "threshold_shift_of_all_cells_V": {"mean": -0.837, "standard_error": 0.093, "cells": 128, "mean_from_the_stack_with_no_layer": -0.572}, "r2SCAN": {"vacuum_step_hafnia_less_silica_eV": -0.669, "slab_gap_eV": 3.593, "highest_filled_state_shares": {"O": 0.95, "Si": 0.0, "Hf": 0.02, "Ta": 0.03, "Cs": 0.0}, "lowest_empty_state_shares": {"O": 0.34, "Si": 0.01, "Hf": 0.05, "Ta": 0.6, "Cs": 0.0}, "threshold_shift_V": -0.714, "largest_force_left_eV_per_angstrom": 0.097, "dopants": {"Cs": {"effective_coordination_number": 5.8, "oxygen_bond_angstrom": 3.121, "share_of_its_oxygens_on_Si": 0.31, "share_of_its_oxygens_on_Hf": 0.46}, "Ta": {"effective_coordination_number": 4.86, "oxygen_bond_angstrom": 1.932, "share_of_its_oxygens_on_Si": 0.16, "share_of_its_oxygens_on_Hf": 0.56}}, "Si_O_Si_bridges": 46, "oxygens_on_one_Si": 4, "O_O_bonds": 0}, "structure_from_the_learned_potentials": {"cell_angstrom": [10.5, 10.5, 30.0], "elements": "O O O O O O O O Si O Si O O O Si O Si O O Si O Si O O Si Si Si O O O Si O O O Si O Si O O O Si O O O O O O O O Si Si Si Si O Si O O O O Si O O Si O Si O Si O O O Si Si Hf O O Hf Hf O O O O Hf O O O O O Hf O Hf O O O O Hf O O Hf O Hf O Hf O O O O O O Hf O O O O Hf Hf Hf O Hf O O Hf O O O Hf O Hf O O O Hf Hf O O Hf O Hf O O O Hf O Hf O Ta O O Ta O O O O Ta Ta O O O O Ta O Cs O Ta O Cs O O O", "tags": "001010101101101100101000000111100101010101101000101000101111001110101011212122221212212111121121211212122211222212112122112122122122112111121211111111111111111111111111", "positions_angstrom": [[5.346, 7.885, 5.524], [6.791, 5.822, 5.925], [8.374, 10.049, 10.353], [0.037, 2.566, 6.74], [5.965, 6.013, 12.028], [3.437, 4.273, 8.159], [8.113, 4.5, 12.141], [1.665, 0.792, 5.772], [2.701, 7.997, 10.417], [7.026, 1.89, 10.039], [1.586, 2.216, 6.534], [7.12, 4.919, 9.795], [8.901, 7.986, 12.14], [2.336, 8.826, 7.27], [8.196, 0.919, 9.455], [1.606, 3.229, 9.896], [7.77, 0.373, 6.373], [4.191, 5.452, 5.9], [5.699, 3.456, 11.57], [1.474, 7.513, 7.747], [5.291, 0.697, 11.494], [8.383, 5.905, 6.194], [7.542, 0.557, 7.968], [5.347, 9.317, 7.72], [9.937, 8.491, 5.984], [5.214, 8.133, 8.835], [2.143, 9.734, 5.909], [10.12, 10.21, 12.394], [3.844, 9.208, 15.658], [3.843, 8.716, 9.54], [1.214, 10.259, 12.126], [5.153, 6.782, 7.92], [8.458, 3.424, 8.059], [8.902, 3.808, 17.288], [2.932, 2.97, 8.974], [1.829, 8.956, 11.377], [5.375, 6.476, 6.322], [5.356, 8.658, 12.508], [8.534, 5.994, 7.819], [3.665, 7.003, 11.333], [9.028, 3.075, 6.561], [7.446, 10.176, 12.768], [9.708, 4.876, 10.002], [8.937, 9.77, 6.074], [10.393, 5.767, 12.363], [9.098, 7.178, 5.447], [3.725, 9.862, 5.468], [1.899, 6.135, 6.967], [9.695, 1.648, 9.663], [8.52, 4.809, 8.93], [5.272, 7.388, 11.516], [2.922, 4.879, 6.728], [5.168, 9.394, 6.092], [10.449, 7.977, 7.438], [8.699, 9.599, 11.903], [0.84, 8.941, 5.205], [6.097, 7.793, 10.144], [1.387, 1.025, 11.125], [3.306, 2.252, 15.182], [0.468, 2.225, 10.549], [6.382, 10.398, 5.659], [2.355, 1.893, 7.92], [9.795, 7.064, 13.176], [4.231, 2.356, 9.753], [5.823, 10.231, 12.706], [8.192, 1.866, 5.864], [5.543, 2.078, 10.684], [2.261, 3.598, 5.936], [1.71, 7.271, 9.349], [8.988, 4.465, 5.71], [9.638, 4.56, 11.605], [6.711, 4.714, 11.357], [3.908, 2.408, 24.37], [1.29, 8.335, 16.473], [2.619, 4.161, 24.74], [5.264, 7.335, 19.091], [1.243, 4.16, 23.27], [0.121, 9.41, 22.974], [7.9, 5.903, 22.779], [7.895, 9.405, 22.779], [4.302, 5.533, 19.568], [3.905, 9.408, 24.371], [6.625, 5.744, 18.947], [5.374, 5.909, 22.972], [5.059, 7.658, 24.791], [7.15, 4.128, 21.149], [2.647, 9.408, 22.787], [5.378, 3.93, 18.565], [9.891, 2.781, 19.619], [10.408, 4.402, 18.265], [6.86, 2.336, 19.08], [7.865, 7.657, 24.732], [6.741, 0.766, 21.2], [4.497, 2.896, 20.144], [1.242, 7.661, 23.272], [6.582, 7.675, 20.93], [2.614, 0.658, 24.742], [2.731, 9.462, 20.589], [1.351, 7.686, 21.085], [3.911, 5.908, 24.368], [9.24, 0.532, 20.639], [6.494, 4.16, 23.265], [3.987, 9.741, 18.812], [10.305, 7.661, 24.795], [5.061, 4.159, 24.792], [2.617, 7.661, 24.743], [1.834, 4.137, 21.113], [3.937, 0.568, 20.947], [9.153, 9.408, 24.363], [2.65, 5.912, 22.786], [0.123, 2.41, 22.974], [5.369, 9.41, 22.975], [1.876, 1.888, 18.853], [9.155, 2.409, 24.364], [5.303, 0.875, 19.483], [0.048, 0.806, 19.113], [5.057, 0.66, 24.794], [2.693, 2.309, 20.706], [7.864, 0.661, 24.728], [10.304, 0.659, 24.792], [10.496, 7.478, 19.464], [10.018, 6.473, 17.295], [7.866, 4.162, 24.741], [6.723, 9.876, 19.2], [6.486, 0.66, 23.262], [7.897, 2.417, 22.78], [8.026, 9.4, 20.679], [0.126, 5.911, 22.979], [10.308, 4.158, 24.794], [1.383, 0.636, 21.1], [1.24, 0.66, 23.27], [9.155, 5.907, 24.366], [9.134, 7.699, 20.958], [1.398, 6.002, 19.047], [6.489, 7.66, 23.262], [3.857, 7.776, 20.584], [2.658, 5.982, 20.576], [2.413, 0.454, 16.61], [8.933, 8.969, 16.04], [2.649, 2.406, 22.788], [7.799, 5.982, 20.621], [5.371, 2.41, 22.974], [8.096, 2.342, 20.64], [9.493, 5.603, 19.716], [7.796, 2.331, 16.692], [1.196, 3.523, 16.97], [6.31, 3.526, 16.805], [2.831, 2.55, 17.104], [9.156, 0.911, 17.687], [1.384, 9.324, 18.958], [8.185, 2.317, 14.993], [4.462, 1.789, 17.906], [7.709, 9.581, 17.456], [3.333, 0.371, 14.854], [5.053, 0.329, 13.984], [10.393, 3.139, 11.786], [6.791, 0.501, 16.727], [9.0, 6.586, 14.511], [2.882, 9.004, 17.318], [3.798, 7.429, 17.664], [6.294, 6.035, 15.396], [2.068, 0.044, 13.485], [10.16, 7.618, 15.828], [9.165, 9.034, 18.835], [2.595, 4.597, 13.466], [0.513, 7.797, 13.96], [6.576, 8.1, 17.484], [3.746, 4.154, 17.368]]}, "structure_after_r2SCAN": {"cell_angstrom": [10.5, 10.5, 30.0], "elements": "O O O O O O O O Si O Si O O O Si O Si O O Si O Si O O Si Si Si O O O Si O O O Si O Si O O O Si O O O O O O O O Si Si Si Si O Si O O O O Si O O Si O Si O Si O O O Si Si Hf O O Hf Hf O O O O Hf O O O O O Hf O Hf O O O O Hf O O Hf O Hf O Hf O O O O O O Hf O O O O Hf Hf Hf O Hf O O Hf O O O Hf O Hf O O O Hf Hf O O Hf O Hf O O O Hf O Hf O Ta O O Ta O O O O Ta Ta O O O O Ta O Cs O Ta O Cs O O O", "tags": "001010101101101100101000000111100101010101101000101000101111001110101011212122221212212111121121211212122211222212112122112122122122112111121211111111111111111111111111", "positions_angstrom": [[5.346, 7.885, 5.524], [6.791, 5.822, 5.925], [8.329, 10.038, 10.325], [0.037, 2.566, 6.74], [6.009, 6.016, 12.015], [3.437, 4.273, 8.159], [8.13, 4.461, 12.11], [1.665, 0.792, 5.772], [2.706, 7.955, 10.406], [7.019, 1.894, 10.019], [1.586, 2.216, 6.534], [7.121, 4.922, 9.781], [8.863, 7.942, 12.02], [2.336, 8.826, 7.27], [8.184, 0.918, 9.45], [1.59, 3.206, 9.87], [7.77, 0.373, 6.373], [4.191, 5.452, 5.9], [5.709, 3.451, 11.545], [1.474, 7.513, 7.747], [5.299, 0.684, 11.476], [8.383, 5.905, 6.194], [7.542, 0.557, 7.968], [5.347, 9.317, 7.72], [9.937, 8.491, 5.984], [5.214, 8.133, 8.835], [2.143, 9.734, 5.909], [10.082, 10.166, 12.345], [3.59, 9.168, 15.557], [3.826, 8.698, 9.517], [1.171, 10.216, 12.048], [5.153, 6.782, 7.92], [8.458, 3.424, 8.059], [8.688, 3.723, 17.113], [2.932, 2.97, 8.974], [1.803, 8.892, 11.356], [5.375, 6.476, 6.322], [5.31, 8.643, 12.492], [8.534, 5.994, 7.819], [3.685, 6.965, 11.289], [9.028, 3.075, 6.561], [7.416, 10.111, 12.758], [9.72, 4.85, 9.981], [8.937, 9.77, 6.074], [10.406, 5.731, 12.323], [9.098, 7.178, 5.447], [3.725, 9.862, 5.468], [1.899, 6.135, 6.967], [9.686, 1.622, 9.605], [8.52, 4.809, 8.93], [5.276, 7.369, 11.503], [2.922, 4.879, 6.728], [5.168, 9.394, 6.092], [10.449, 7.977, 7.438], [8.656, 9.564, 11.859], [0.84, 8.941, 5.205], [6.099, 7.806, 10.136], [1.35, 0.94, 11.006], [3.109, 2.265, 15.118], [0.459, 2.188, 10.502], [6.382, 10.398, 5.659], [2.355, 1.893, 7.92], [9.742, 7.024, 13.069], [4.232, 2.345, 9.736], [5.791, 10.208, 12.694], [8.192, 1.866, 5.864], [5.54, 2.074, 10.677], [2.261, 3.598, 5.936], [1.711, 7.243, 9.333], [8.988, 4.465, 5.71], [9.661, 4.507, 11.585], [6.724, 4.7, 11.346], [3.584, 2.37, 24.257], [1.031, 8.288, 16.409], [2.295, 4.124, 24.627], [4.941, 7.3, 18.972], [0.918, 4.122, 23.158], [-0.204, 9.373, 22.861], [7.576, 5.866, 22.667], [7.57, 9.367, 22.666], [4.005, 5.495, 19.492], [3.58, 9.37, 24.258], [6.322, 5.719, 18.82], [5.049, 5.871, 22.86], [4.734, 7.62, 24.678], [6.837, 4.093, 21.01], [2.322, 9.371, 22.675], [5.11, 3.884, 18.516], [9.581, 2.738, 19.519], [10.122, 4.324, 18.174], [6.575, 2.273, 18.986], [7.54, 7.619, 24.619], [6.424, 0.719, 21.094], [4.196, 2.846, 20.066], [0.917, 7.623, 23.159], [6.272, 7.645, 20.792], [2.289, 0.621, 24.629], [2.424, 9.419, 20.495], [1.038, 7.654, 20.966], [3.586, 5.87, 24.255], [8.922, 0.483, 20.533], [6.169, 4.122, 23.152], [3.739, 9.657, 18.729], [9.981, 7.623, 24.682], [4.736, 4.121, 24.68], [2.292, 7.624, 24.631], [1.517, 4.099, 20.986], [3.611, 0.527, 20.845], [8.829, 9.37, 24.25], [2.326, 5.874, 22.674], [-0.202, 2.373, 22.861], [5.045, 9.373, 22.862], [1.556, 1.872, 18.738], [8.831, 2.372, 24.251], [5.007, 0.822, 19.408], [-0.254, 0.751, 19.036], [4.732, 0.622, 24.682], [2.381, 2.276, 20.601], [7.539, 0.623, 24.615], [9.979, 0.622, 24.679], [10.184, 7.428, 19.37], [9.751, 6.4, 17.132], [7.542, 4.124, 24.628], [6.459, 9.866, 19.084], [6.162, 0.622, 23.15], [7.573, 2.38, 22.667], [7.722, 9.344, 20.576], [-0.199, 5.874, 22.866], [9.983, 4.12, 24.681], [1.06, 0.609, 20.977], [0.916, 0.622, 23.157], [8.83, 5.87, 24.253], [8.833, 7.644, 20.87], [1.1, 5.97, 18.938], [6.165, 7.622, 23.149], [3.54, 7.731, 20.47], [2.349, 5.945, 20.474], [2.218, 0.437, 16.505], [8.628, 8.912, 15.929], [2.324, 2.368, 22.675], [7.484, 5.947, 20.501], [5.046, 2.373, 22.862], [7.788, 2.291, 20.547], [9.155, 5.584, 19.538], [7.51, 2.266, 16.559], [0.985, 3.574, 16.855], [6.043, 3.464, 16.749], [2.562, 2.507, 17.014], [8.856, 0.846, 17.593], [1.102, 9.339, 18.847], [7.831, 2.286, 14.851], [4.175, 1.753, 17.84], [7.407, 9.539, 17.349], [3.247, 0.391, 14.764], [4.994, 0.302, 13.961], [10.356, 3.06, 11.744], [6.5, 0.446, 16.584], [8.871, 6.539, 14.354], [2.612, 9.004, 17.216], [3.48, 7.372, 17.523], [6.341, 5.851, 15.341], [2.018, 0.051, 13.392], [9.893, 7.596, 15.727], [8.865, 8.964, 18.734], [2.456, 5.591, 14.899], [0.383, 7.798, 13.916], [6.262, 8.064, 17.378], [3.503, 4.112, 17.303]]}, "run_times": ["melt and quench of 2 cells with the learned potential PET-MAD, 64 runs (168 atoms): 2,110 to 6,771 s each on 4 vCPUs (AMD EPYC, Intel Xeon).", "r²SCAN relaxation, 128 runs (168 atoms): 144 to 1,174 s each on 16 vCPUs (AMD EPYC, Intel Xeon).", "HSE06 single point, 4 runs (168 atoms): 467 to 1,101 s each on 16 vCPUs (AMD EPYC)."]}